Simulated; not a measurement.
{"formula": "AsI3", "space_group": "R-3", "property": "relaxed structure and ground state", "method": {"name": "HSEsol", "program": "dft", "in_general": "The crystal is relaxed with density functional theory in a plane-wave PAW code, using HSEsol, a hybrid of PBEsol with a quarter of exact exchange at short range, with spin. DFT starts from a learned potential's guess (PET-MAD or PET-OMat) where that lies near the starting structure, and from the starting structure too where the guess goes far. A few collinear magnetic orders are tried wherever a moment survives, and the relaxation keeps the starting symmetry unless such an order lowers it. All this is at 0 K, for perfectly ordered crystals, without zero-point energy, spin–orbit coupling, a Hubbard U or long-range dispersion forces. Here r²SCAN relaxes each crystal first and searches its magnetic orders. HSEsol then relaxes it again on a coarser k-mesh, and its energy is corrected to the usual mesh by the change that r²SCAN shows between the two. In HSE06, where we tested it, that leaves an error of about 2 meV per atom in an insulator, and up to 20 in a metal. Where both functionals give a crystal no moments and a gap of over 0.15 eV, and r²SCAN shows that the coarser mesh displaces its structure, that is corrected in the same way.", "caveats": ["Spin–orbit coupling, which is left out, may narrow this gap. In our tests on 207 iodides, pooled over methods from PBE and r²SCAN to hybrids and G₀W₀, it took 0.2 eV off the gap in the median, and up to 0.5.", "HSEsol keeps HSE06's screening length, which HSE06's authors chose partly by its agreement with 13 solids' measured band gaps, and this crystal may have been among them."]}, "structure": {"cell": {"a": 7.176, "c": 20.708}, "sites": [["As", "6c", 0, 0, 0.1844], ["I", "18f", 0.0077, 0.3206, 0.7511]], "relaxed_in": "HSEsol", "starting_structure": "a measured one from the Crystallography Open Database", "before_relaxation": {"space_group": "R-3", "cell": {"a": 7.208, "c": 21.436}, "sites": [["As", "6c", 0, 0, 0.1985], ["I", "18f", 0, 0.3182, 0.7489]]}}, "values": {"volume_Å3_per_atom": 38.48, "density_g_per_cm3": 4.91, "formation_energy_eV_per_atom": -0.204, "band_gap_eV": 2.89, "least_direct_gap_eV": 2.97, "magnetic_order": "none"}, "measured": ["Measured at an unlisted temperature: a = 7.208 Å and c = 21.436 Å (Trotter, Zeitschrift für Kristallographie 121, 81, 1965; COD 9008097). The relaxed volume is 4.2% smaller. In the measured cell, the relaxed fractional coordinates put every atom within 0.31 Å of its measured place."], "notes_on_the_results": {"notes": ["Relaxed AsI₃: space group R-3, 8 atoms in the primitive cell, 38.48 Å³ per atom, 4.91 g/cm³", "Neighbours: As has 3 I at 2.64 Å [AsI₃ trigonal pyramid]. I has 1 As at 2.64 Å.", "The strongest bonds, judged by their lengths, form separate AsI₃ groups, and the shortest contact between those is As–I at 3.18 Å.", "Formation energy: −0.204 eV per atom, from black As (space group Cmce; HSEsol puts this form 19 meV per atom lower than grey As) and solid I₂ (space group Cmce).", "Magnetism: no moments.", "r²SCAN had relaxed the crystal to 42.72 Å³ per atom.", "Band gap (HSEsol): 2.89 eV, indirect, from a point near k = (0.19, −0.13, 0.85) to a point near k = (0, 0, 0.5). At their nearest, the two edges' k-points lie 0.20 Å⁻¹ apart. The least direct gap is 2.97 eV, at a point near k = (0, 0, 0.82). Spin–orbit coupling, which is left out, may narrow this gap. In our tests on 207 iodides, pooled over methods from PBE and r²SCAN to hybrids and G₀W₀, it took 0.2 eV off the gap in the median, and up to 0.5. On this structure r²SCAN's gap is 2.47 eV, and its least direct gap is 2.55 eV. Here k is in the reciprocal axes of the conventional cell."]}, "run_times": {"this_calculation": ["r²SCAN single point, 3 runs (8 atoms): from 3 s (16 k-points) to 22 s (32 k-points, spin-polarised) on 4 vCPUs (AMD EPYC), summing to 38 s.", "r²SCAN relaxation (8 atoms, 32 k-points, 8 steps): 39 s on 4 vCPUs (AMD EPYC).", "r²SCAN relaxation (8 atoms, 100 k-points, 4 steps): 19 s on 16 vCPUs (Intel Xeon).", "HSEsol relaxation (8 atoms, 16 k-points, 9 steps): 9.8 min on 16 vCPUs (AMD EPYC).", "r²SCAN single point with band energies, 3 runs (8 atoms, 50 k-points): from 7 s (bands at 15 k-points) to 16 s (bands at 52 k-points) on 4 vCPUs (AMD EPYC), summing to 34 s.", "HSEsol single point with band energies (8 atoms, 50 k-points, bands at 6 k-points): 2.3 min on 16 vCPUs (AMD EPYC).", "Together these used 3.4 vCPU-hours."]}}